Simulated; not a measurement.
{"formula": "Ag2MgScF7", "space_group": "Imm2", "property": "Bader charges", "method": {"name": "r²SCAN, with Bader's analysis of the density", "program": "our DFT code", "known_error": "In our tests on over 100 crystals, our DFT code's and VASP's mean charges of an element differed by 0.01 e in the median, and by about 0.3 e at most, in perchlorates, where our DFT code's match a calculation with all the electrons."}, "notes": ["Sites are numbered by element in the order of the structure's list, and are given only where an element's atoms differ by 0.05 e or more.", "A Bader charge is not an oxidation state: in a salt it's usually smaller, and in an alloy it also counts how the atoms share the space.", "Our own script averages the atoms' charges, and gives any maximum of the density on a bond between two like atoms of a non-metal or metalloid to those atoms.", "The remaining notes are on the crystal's structure and ground state.", "r²SCAN puts Cu's and Ag's filled d levels too high, so such a compound's gap is typically 1 to 2 eV too narrow, and can close."], "structure": {"cell": {"a": 7.408, "b": 10.487, "c": 7.779}, "sites": [["Ag", "4c", 0.2431, 0, 0], ["Ag", "4d", 0, 0.2632, 0.2132], ["Mg", "4c", 0.2483, 0, 0.4644], ["Sc", "4d", 0, 0.2482, 0.7166], ["F", "2a", 0, 0, 0.3841], ["F", "2b", 0, 0.5, 0.0402], ["F", "4d", 0, 0.1535, 0.9452], ["F", "4d", 0, 0.349, 0.4921], ["F", "8e", 0.1983, 0.1325, 0.6393], ["F", "8e", 0.1995, 0.3674, 0.7884]], "relaxed_in": "r²SCAN", "starting_structure": "a calculated one from the Materials Cloud three-dimensional crystals database, as copied in the data set Massive Atomic Diversity"}, "values": {"mean_charges_e": {"Ag": 0.81, "Mg": 1.8, "Sc": 2.25, "F": -0.81}, "charges_of_unlike_sites_e": {"F1": -0.89, "F2": -0.88, "F3": -0.77, "F4": -0.77, "F5": -0.81, "F6": -0.82}, "mean_basin_volumes_Å3": {"Ag": 20.0, "Mg": 4.4, "Sc": 8.1, "F": 14.1}}, "ground_state": {"method": "r²SCAN", "program": "our DFT code", "energy_above_hull_meV_per_atom": 8, "magnetic_order": "none"}, "run_times": {"this_property": ["Our DFT code, r²SCAN single point with Bader charges (22 atoms, 5×5×5 k-mesh): 32 s on 4 vCPUs (AMD EPYC)."]}}